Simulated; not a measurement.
{"formula": "Ni2Rh2Ir", "space_group": "R-3m", "property": "altermagnetism and spin splitting", "method": {"name": "r²SCAN", "program": "dft", "known_error": "Its classing of a given order agreed with a second analysis for all 137 antiferromagnets in our tests, so it is as sure as the calculated order and structure."}, "notes": ["The values leave out spin–orbit coupling.", "The remaining notes are on the crystal's structure and ground state.", "r²SCAN can give a metal moments that are too large, or that the real one lacks, and can choose the wrong order."], "caution": "The crystal's structure or ground state is in some doubt; see the notes after the results.", "structure": {"cell": {"a": 2.652, "c": 31.576}, "sites": [["Ni", "6c", 0, 0, 0.197], ["Rh", "6c", 0, 0, 0.4038], ["Ir", "3a", 0, 0, 0]], "relaxed_in": "r²SCAN", "starting_structure": "a calculated one from the Alexandria database"}, "values": {"is_altermagnet": false, "largest_spin_moment_within_a_sphere_μB": 0.92}, "ground_state": {"method": "r²SCAN", "program": "dft", "energy_above_hull_meV_per_atom": 71, "magnetic_order": "antiferromagnetic", "kind_of_order_is_decided_in_this_method": false}, "notes_on_the_results": {"notes": ["In the calculated order, spins are parallel out to 8.33 Å, and opposed in 1/3 of the Ni–Ni pairs at 8.74 Å and in all at 9.14 Å. The real crystal's pattern can be another.", "It isn't an altermagnet, since a translation takes one spin's atoms to the other's, which makes the two spins' bands the same at every k-point. None of the orders that were searched is one.", "The remaining notes are on the crystal's structure and ground state.", "The magnetic order is undecided, since the lowest states are too close to rank with confidence."]}}